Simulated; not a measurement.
{"formula": "La2Cu3Si3", "space_group": "Amm2", "property": "optical response and colour of a metal", "method": {"name": "r²SCAN", "program": "dft", "known_error": "In our tests on 21 metals, its reflectance near 633 nm missed the measured one by 4 percentage points in the median, but by 19 to 28 in copper, TiN and AuAl₂, and in an earlier test by 38 in VN."}, "notes": ["The spectrum is that of independent particles, without local fields or spin–orbit coupling. The free electrons' damping isn't calculated, but taken as 0.1 eV. The transitions between bands are smeared by 0.1 eV, and their lifetimes, which would smooth peaks and dips, are left out.", "A reflectance is a flat surface's at normal incidence, and the colour is that of its mirror reflection in daylight. They and ε are means over polarisations. The film is free-standing and has that mean ε, and the sunlight is AM1.5G. The sphere is far smaller than the wavelength, and a value for a range is a mean over photon energy.", "r²SCAN puts the filled d bands of Cu too high, so any transitions from them begin too low, in a true metal by some tenths of an eV. r²SCAN misplaces the f levels of La, so the transitions from or to them are unreliable.", "The lowest plasmon is taken as the first energy at which ε₁ rises through zero with an ε₂ under 2, or under 5 if that zero is sharp. The strongest peak of energy loss can lie far higher. Over 8 eV ε₁ often grazes zero, so the plasmon can be many eV wide, and another zero could have counted. Its energy hasn't been tested against measurement."], "structure": {"cell": {"a": 4.168, "b": 4.218, "c": 16.996}, "sites": [["La", "2a", 0, 0, 0], ["La", "2b", 0.5, 0, 0.2209], ["Cu", "2a", 0, 0, 0.3614], ["Cu", "2a", 0, 0, 0.644], ["Cu", "2b", 0.5, 0, 0.8606], ["Si", "2a", 0, 0, 0.7857], ["Si", "2b", 0.5, 0, 0.4347], ["Si", "2b", 0.5, 0, 0.5775]], "relaxed_in": "r²SCAN", "starting_structure": "a guess, made by putting other elements into another crystal's structure, and relaxing or resizing it with learned potentials"}, "values": {"unscreened_plasma_energy_of_free_electrons_eV": 3.36, "least_unscreened_plasma_energy_over_polarisations_eV": 2.95, "polarisation_of_plasmon_and_onset": "along a", "lowest_plasmon_eV": 14.49, "interband_onset_eV": null, "reflectance_percent": {"450 nm": 45, "550 nm": 46, "633 nm": 46, "650 nm": 46}, "permittivity_at_633_nm": {"ε1": 4.0, "ε2": 16}, "interband_ε2": {"0.5 eV": 28, "0.75 eV": 31, "1 eV": 30, "1.25 eV": 24, "1.5 eV": 18, "2 eV": 15, "3 eV": 13, "5 eV": 8.3}, "colour_CIELAB": {"L*": 73, "a*": -1, "b*": 0, "C*": 1}, "sunlight_absorbed_by_an_opaque_piece_percent": 49, "daylight_through_a_10_nm_film_percent": 28, "width_of_hyperbolic_range_eV": 0.0, "absorption_of_a_small_sphere_in_water_um2_per_um3": {"400 to 700 nm": 15, "700 to 1350 nm": 6.3}, "mean_interband_ε2_from_800_to_2500_nm": 26}, "ground_state": {"method": "r²SCAN", "program": "dft", "energy_above_hull_meV_per_atom": 3, "magnetic_order": "none"}, "notes_on_the_results": {"notes": ["The free electrons' plasma energy is 3.36 eV (3.8 along a, 3.3 along b and 2.9 along c). The plasmon is given for light polarised along a, where the crystal conducts best. That polarisation's ε₁ first rises through zero at 0.71 eV, but with an ε₂ of 25 that is too damped to count as a plasmon. The lowest zero that is sharp, or has little loss, is the plasmon at 14.49 eV.", "Up to 8 eV, the mean ε₂ of the transitions between bands has a local peak of 32 at 0.8 eV. For light polarised along a, the ε₂ of the transitions between bands is already over 1 at 0.3 eV, the lowest energy that is looked at, so no onset is given. A clear window, in which it stays under 1 just above the plasmon, is looked for only where the plasmon lies under 5 eV.", "The absorption of a small sphere of it in water has no strong, clear peak between 0.5 and 5 eV, but rises to 54 μm² per μm³ by 5 eV. The sphere's plasmon needs ε₁ near −3.5 and a small ε₂.", "From 4.66 eV to 5.62 eV, ε₁ is negative for one polarisation and positive for another, and that is the widest of several such stretches. But to count as hyperbolic it has to be larger in size than ε₂ in both, and no such range is 0.05 eV wide. Within that stretch it comes nearest at 5.39 eV, where ε is −0.83 + 8.5i along a, −0.45 + 8.1i along b and 0.83 + 8.4i along c."]}, "run_times": {"this_property": ["r²SCAN single point with independent-particle optics (8 atoms, 384 k-points, 192-point k-mesh for the optics, 114 bands, k·p interpolation between the k-points): 1.7 min on 4 vCPUs (AMD EPYC)."]}}